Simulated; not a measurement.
{"material": "amorphous In₄₀Ga₃₂Zn₂₈ oxide", "family": "amorphous oxide semiconductors", "design": {"base": "Ga", "second": "In", "second_percent": 40, "third": "Zn", "third_percent": 28, "fourth": null, "fourth_percent": 0}, "nominal_atomic_percent": {"Ga": 13.56, "In": 16.95, "O": 57.63, "Zn": 11.86}, "method": "One cell of this glass, which learned potentials quenched from the melt and DFT then relaxed. One cell's values scatter about the glass's. Springs kept the hot anions from pairing. So fast a quench leaves more disorder than a real glass has, and the composition may really crystallise or unmix. VASP then calculated the cells in r²SCAN+rVV10 at one k-point, without spin. A cell counts as relaxed if no force is over 0.15 eV/Å. A learned potential proposes how the ions follow a strain or a field, and directions in which it slides are pinned. That can leave one cell's modulus a fifth too high. The moduli are Voigt's averages, an upper bound. Neighbours are counted within 1.32 times the cation's usual distance to its three nearest anions, and their means are over the cations. The mean bond length averages each kind of bond's median. The formation energy is from the elements' crystals and molecules, whose runs had their own cutoff and k-meshes, with no correction. The electrons' responses are plain r²SCAN's. ε∞ is from our DFT code, by perturbation theory on a 3×3×3 mesh, with the cells as VASP had relaxed them. The ions' part of κ is VASP's, with Born charges from a finite field at one k-point. The spectrum is VASP's, of independent electrons on a 3×3×3 mesh, with the empty bands raised by HSE06's shift. Tauc's line is fitted where α is 30,000 to 200,000 per cm, and no gap is given where it ends well below the cells' lowest transitions. The index is at 633 nm, from our DFT code's ε∞, with that spectrum's dispersion.", "check_against_measurements": {"summary": "Against measurements on dense films and bulk glasses of oxides and oxynitrides, this method's mean error, and its root-mean-square error in a change, were: density 1% low and 5% (45 cases); Young's modulus 18% low and 21% (29 cases); index 1% high and 3% (34 cases); dielectric constant κ 3% low and 37% (76 cases); Tauc gap 13% low and 23% (31 cases, and 1 with no value). Over amorphous materials of all sorts, they were 1% high and 2% for 50 bond lengths, and 1% high and 13% for 53 coordination numbers. No formation energy or thermal conductivity was compared. Those cases had ε∞ from VASP's finite field at one k-point, so the index and κ with our DFT code's ε∞ haven't been compared with measurements.", "properties": {"density": {"bar": "met", "least_change_taken_as_resolved": "12%"}, "Young's modulus": {"bar": "missed, with an error in a change of 21% (23% among films), against a bar of 11% and 64% for predicting no change", "least_change_taken_as_resolved": "26%"}, "refractive index": {"bar": "missed, with an error in a change of 4.1% among films, against a bar of 3.5% and 19% for predicting no change", "least_change_taken_as_resolved": "7%"}, "dielectric constant κ": {"bar": "missed, with an error in a change of 37% (45% among films), against a bar of 15% and 90% for predicting no change", "least_change_taken_as_resolved": "57%"}, "mean bond length": {"bar": "missed, with an error in a change of 2.7% among films, against a bar of 2% and 22% for predicting no change", "least_change_taken_as_resolved": "4%"}, "mean coordination number": {"bar": "missed, with an error in a change of 13% (15% among films), against a bar of 10% and 69% for predicting no change", "least_change_taken_as_resolved": "17%"}}}, "atoms_in_the_cell": {"Ga": 13, "In": 17, "O": 56, "Zn": 11}, "density_g_per_cm3": 6.06, "youngs_modulus_gpa": 108.963, "mean_coordination": 5.049, "mean_bond_length_angstrom": 2.051, "formation_energy_ev_per_atom": -1.793, "static_dielectric_constant": 13.703, "refractive_index": 2.09, "bulk_modulus_gpa": 98.261, "shear_modulus_gpa": 41.425, "electronic_dielectric_constant": 4.148, "hse06_gap_between_levels_at_gamma_ev": 2.298, "failures": [], "structure_from_the_learned_potential": {"cubic_cell_side_angstrom": 10.726, "positions_angstrom": {"Ga": [[10.607, 8.752, 7.42], [2.67, 9.062, 4.177], [10.609, 5.671, 6.476], [8.739, 2.138, 4.751], [8.08, 1.887, 10.116], [5.183, 7.798, 9.891], [6.735, 1.183, 7.084], [2.078, 3.495, 8.458], [2.444, 9.288, 9.04], [1.666, 1.067, 10.167], [7.853, 3.967, 7.05], [5.562, 2.542, 1.229], [8.711, 7.196, 1.51]], "In": [[3.475, 0.747, 6.27], [5.212, 5.811, 1.926], [1.492, 3.246, 5.39], [10.348, 1.913, 2.164], [10.237, 1.265, 7.884], [7.599, 4.762, 3.505], [10.473, 4.421, 10.362], [2.685, 3.9, 0.841], [5.98, 7.992, 4.572], [4.672, 0.586, 9.4], [9.966, 7.839, 4.273], [7.055, 5.204, 10.117], [4.809, 9.619, 1.395], [4.786, 5.383, 6.591], [8.16, 10.239, 1.938], [5.636, 0.444, 3.925], [2.447, 6.172, 4.06]], "O": [[3.499, 10.156, 2.91], [5.967, 6.014, 3.935], [6.331, 4.557, 7.907], [7.344, 0.883, 5.309], [8.904, 0.469, 9.318], [0.151, 7.456, 6.128], [6.144, 2.013, 10.183], [5.08, 1.755, 7.623], [9.809, 6.33, 0.206], [4.259, 1.813, 4.644], [3.64, 4.646, 8.171], [8.509, 3.73, 10.104], [5.999, 3.653, 2.661], [4.675, 7.56, 0.926], [8.899, 5.481, 7.104], [6.42, 9.29, 2.932], [3.804, 7.65, 4.553], [5.766, 9.616, 10.14], [5.018, 9.875, 5.423], [9.173, 3.309, 3.299], [5.178, 4.371, 0.158], [1.156, 0.991, 1.163], [1.3, 7.878, 3.605], [3.273, 5.145, 2.441], [1.269, 1.964, 3.767], [9.011, 8.285, 8.245], [1.131, 4.958, 7.535], [0.995, 8.049, 8.789], [3.605, 7.708, 8.929], [9.449, 0.611, 3.682], [2.153, 2.239, 7.023], [9.322, 8.648, 2.556], [10.237, 2.258, 5.945], [6.838, 10.098, 7.587], [0.561, 3.827, 1.513], [5.937, 0.79, 1.871], [7.545, 3.591, 5.293], [1.958, 10.264, 5.361], [8.426, 8.761, 0.286], [1.097, 10.696, 8.795], [3.086, 2.332, 9.764], [5.766, 7.223, 6.636], [1.786, 4.908, 10.026], [0.466, 2.627, 9.277], [8.055, 8.107, 5.373], [8.062, 2.285, 7.766], [3.426, 4.581, 5.167], [9.231, 6.141, 3.188], [3.707, 10.108, 7.87], [10.057, 10.268, 6.511], [3.754, 2.463, 1.836], [6.684, 7.011, 9.233], [3.136, 10.318, 10.531], [0.633, 5.069, 4.771], [7.281, 5.968, 1.379], [8.583, 1.388, 1.126]], "Zn": [[2.313, 6.266, 8.719], [4.999, 3.441, 8.965], [7.682, 7.131, 7.32], [2.562, 1.081, 2.577], [8.163, 9.876, 6.048], [4.301, 3.497, 3.705], [5.145, 9.002, 7.174], [10.527, 4.752, 2.997], [0.313, 0.452, 4.888], [7.755, 9.573, 9.332], [9.964, 7.923, 9.922]]}}, "structure_relaxed_by_dft": {"cubic_cell_side_angstrom": 10.702, "positions_angstrom": {"Ga": [[10.598, 8.748, 7.408], [2.666, 9.037, 4.173], [10.581, 5.668, 6.449], [8.724, 2.137, 4.735], [8.073, 1.881, 10.087], [5.181, 7.776, 9.862], [6.716, 1.187, 7.064], [2.077, 3.488, 8.437], [2.441, 9.263, 9.029], [1.657, 1.067, 10.152], [7.837, 3.958, 7.039], [5.546, 2.536, 1.221], [8.694, 7.182, 1.514]], "In": [[3.466, 0.752, 6.258], [5.197, 5.808, 1.935], [1.482, 3.237, 5.376], [10.327, 1.912, 2.156], [10.223, 1.267, 7.863], [7.581, 4.749, 3.496], [10.456, 4.424, 10.328], [2.693, 3.911, 0.836], [5.969, 7.972, 4.57], [4.663, 0.594, 9.376], [9.949, 7.841, 4.268], [7.031, 5.186, 10.093], [4.791, 9.601, 1.381], [4.787, 5.368, 6.552], [8.139, 10.213, 1.93], [5.622, 0.441, 3.909], [2.432, 6.15, 4.062]], "O": [[3.499, 10.129, 2.911], [5.944, 5.983, 3.955], [6.314, 4.55, 7.899], [7.322, 0.88, 5.288], [8.908, 0.452, 9.304], [0.178, 7.453, 6.112], [6.137, 2.018, 10.15], [5.057, 1.765, 7.593], [9.804, 6.317, 0.22], [4.239, 1.803, 4.626], [3.628, 4.644, 8.125], [8.496, 3.732, 10.079], [5.988, 3.638, 2.658], [4.655, 7.543, 0.924], [8.873, 5.479, 7.089], [6.402, 9.245, 2.917], [3.794, 7.617, 4.573], [5.756, 9.598, 10.108], [5.0, 9.857, 5.411], [9.156, 3.312, 3.282], [5.135, 4.374, 0.16], [1.138, 0.946, 1.173], [1.297, 7.856, 3.581], [3.264, 5.14, 2.443], [1.265, 1.962, 3.754], [8.999, 8.273, 8.232], [1.103, 4.933, 7.529], [0.996, 8.014, 8.794], [3.615, 7.689, 8.879], [9.427, 0.608, 3.671], [2.123, 2.216, 7.012], [9.327, 8.649, 2.549], [10.212, 2.276, 5.938], [6.82, 10.081, 7.573], [0.573, 3.813, 1.497], [5.917, 0.776, 1.853], [7.511, 3.584, 5.281], [1.944, 10.231, 5.367], [8.398, 8.734, 0.288], [1.09, 10.663, 8.765], [3.099, 2.321, 9.738], [5.756, 7.206, 6.625], [1.791, 4.9, 9.997], [0.469, 2.608, 9.283], [8.042, 8.082, 5.355], [8.059, 2.273, 7.759], [3.401, 4.557, 5.163], [9.204, 6.137, 3.196], [3.694, 10.096, 7.857], [10.03, 10.256, 6.487], [3.735, 2.454, 1.824], [6.694, 6.997, 9.219], [3.134, 10.291, 10.522], [0.622, 5.059, 4.752], [7.257, 5.947, 1.38], [8.554, 1.391, 1.131]], "Zn": [[2.311, 6.253, 8.686], [4.97, 3.437, 8.943], [7.667, 7.125, 7.309], [2.558, 1.073, 2.574], [8.145, 9.853, 6.034], [4.278, 3.486, 3.694], [5.121, 8.975, 7.166], [10.511, 4.758, 2.963], [0.312, 0.441, 4.868], [7.741, 9.547, 9.307], [9.955, 7.925, 9.917]]}}, "run_times": ["r²SCAN response to a field in our DFT code, 4 runs (97 to 99 atoms): 27 to 30 s each on one H100."]}